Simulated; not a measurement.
{"formula": "Ba2In4Ga3Bi", "space_group": "P-4m2", "property": "plasma frequency and Fermi velocity", "method": {"name": "r²SCAN", "program": "The DFT code and BoltzTraP2 26.3.1", "known_error": "In our tests on 28 metals, its plasma frequencies missed the measured ones by 13% in the median and were mostly too high, most of all in the magnets Fe and FeSn, at 1.7 and 2.6 times the measured."}, "notes": ["BoltzTraP2 interpolated the bands from 192 irreducible k-points. The sums over the Fermi surface are at 300 K, without spin–orbit coupling. The plasma frequency is Drude's, unscreened. All electrons are taken to have one mean free path λ, which isn't calculated. Correlations that make electrons heavier are left out."], "structure": {"cell": {"a": 5.041, "c": 11.24}, "sites": [["Ba", "2g", 0, 0.5, 0.2452], ["In", "1a", 0, 0, 0], ["In", "1b", 0.5, 0.5, 0], ["In", "2g", 0, 0.5, 0.6397], ["Ga", "1c", 0.5, 0.5, 0.5], ["Ga", "2g", 0, 0.5, 0.8787], ["Bi", "1d", 0, 0, 0.5]], "relaxed_in": "r²SCAN", "starting_structure": "a calculated one from the Alexandria database"}, "values": {"plasma_frequency_eV": 4.23, "rms_fermi_velocity_1e5_m_per_s": 8.12, "resistivity_times_mean_free_path_1e-16_ohm_m2": 24.5, "lowest_plasma_frequency_eV": 1.36, "highest_plasma_frequency_eV": 5.1, "resistivity_times_mean_free_path_along_best_axis_1e-16_ohm_m2": 17.3, "resistivity_times_mean_free_path_along_worst_axis_1e-16_ohm_m2": 144}, "ground_state": {"method": "r²SCAN", "program": "dft", "energy_above_hull_meV_per_atom": 80, "magnetic_order": "none"}, "notes_on_the_results": {"notes": ["The plasma frequency is 5.10 eV in the ab plane and 1.36 along c, with a root mean square of 4.23. On their own k-mesh, these sums have 0.30 states per eV and atom at the Fermi level.", "The resistivity times λ is 17.3 × 10⁻¹⁶ Ω m² in the ab plane and 144 along c, with a harmonic mean of 24.5."]}, "run_times": {"this_property": ["r²SCAN single point with band energies (10 atoms, 192 k-points, bands at 40 k-points): 22 s on 4 vCPUs (AMD EPYC).", "r²SCAN single point with band energies, 4 runs (10 atoms, 192 k-points): from 10 s (bands at 84 k-points) to 32 s (bands at 320 k-points) on 16 vCPUs (AMD EPYC), summing to 87 s.", "BoltzTraP2, band interpolation and Boltzmann transport, 3 runs (10 atoms, 6 bands): from 5 s (40 irreducible k-points) to 6 s (192 irreducible k-points) on 4 vCPUs (AMD EPYC), summing to 17 s.", "Together these used 26 vCPU-minutes."]}}